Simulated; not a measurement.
{"formula": "C28H16Cd2N4O8", "space_group": "P-1", "property": "orbital make-up of the electronic states", "method": {"name": "r²SCAN+rVV10, with Löwdin's projections of the states", "program": "our DFT code", "known_error": "In our tests on 61 crystals, our DFT code and VASP agreed within 0.05 eV on a centre and 1 point on a share nine times in ten, but another choice of orbitals often changes a share by 10 to 60% of itself, and typically moves a centre by 0.1 eV, or by 0.3 for an early metal's d and 0.7 for a metal's p."}, "notes": ["Our DFT code projects the states on free atoms' orbitals, made orthogonal by Löwdin's method, and our own script averages over energy, so counts and shares are approximate.", "A shell's centre is the mean energy of the middle 80% of its filled states, over all its element's atoms, and its marks are the means around their 10% and 90% points. Its count includes its share of the bonds, so a formally empty shell has one too.", "In our tests against measurement (in arXiv:1505.05245 and arXiv:2007.11150), r²SCAN put the d states of Zn and Cd 1.6 to 3.2 eV too high.", "Energies are from the valence-band top, and states are counted down to −12 eV, or −17 for Cd 4d. A shell may have gaps between its marks, so its centre is a mean and needn't be a level. Weight in a distant band can pull a mark far out, and the centre too.", "The shares of the highest filled and the lowest empty state are means over any states that are degenerate with them. Those within 0.3 eV can differ, since a flatter band nearby can outweigh that state.", "The rest of the states lies in shells that aren't named, such as most elements' outer s, or in no orbital, as between the atoms. Most metals' empty p shells aren't projected on, so their neighbours' counts and shares take in part of that weight.", "The remaining notes are on the crystal's structure and ground state.", "The gap in r²SCAN+rVV10 is typically 20 to 30% too narrow, by our tests."], "caution": "Some of these results are doubtful; see the notes after them.", "structure": {"cell": {"a": 7.612, "b": 9.493, "c": 9.902, "alpha": 102.28, "beta": 74.65, "gamma": 67.2}, "sites": [["N", "2i", 0.0823, 0.1822, 0.1285], ["N", "2i", 0.2766, 0.0321, 0.2249], ["H", "2i", -0.0025, 0.0255, 0.2293], ["H", "2i", 0.1103, 0.2724, 0.8908], ["H", "2i", 0.1699, 0.5686, 0.169], ["H", "2i", 0.3188, 0.7236, 0.7225], ["H", "2i", 0.3084, 0.5199, 0.5125], ["H", "2i", 0.2656, 0.2964, 0.0556], ["H", "2i", 0.3978, 0.4343, 0.2149], ["H", "2i", 0.4925, 0.889, 0.8194], ["Cd", "2i", 0.3496, 0.9289, 0.3968], ["C", "2i", 0.0341, 0.6275, 0.4714], ["C", "2i", 0.0456, 0.6919, 0.0367], ["C", "2i", 0.0819, 0.7586, 0.4382], ["C", "2i", 0.0851, 0.7359, 0.9112], ["C", "2i", 0.1048, 0.0724, 0.1988], ["C", "2i", 0.1415, 0.3831, 0.5367], ["C", "2i", 0.1725, 0.5104, 0.5081], ["C", "2i", 0.2082, 0.6004, 0.0706], ["C", "2i", 0.2866, 0.6919, 0.8222], ["C", "2i", 0.2487, 0.2128, 0.1098], ["C", "2i", 0.3083, 0.2622, 0.5676], ["C", "2i", 0.3666, 0.1198, 0.1706], ["C", "2i", 0.4136, 0.5507, 0.9822], ["C", "2i", 0.4474, 0.6009, 0.8585], ["O", "2i", 0.0463, 0.1306, 0.5885], ["O", "2i", 0.254, 0.7451, 0.4366], ["O", "2i", 0.3105, 0.2914, 0.696], ["O", "2i", 0.4549, 0.1391, 0.4546]], "relaxed_in": "r²SCAN+rVV10", "starting_structure": "a measured one from the Crystallography Open Database"}, "values": {"filled_shells": {"N 2p": {"electrons_per_atom": 3.4, "centre_eV": -5.47, "lower_mark_eV": -10.6, "upper_mark_eV": -1.8}, "H 1s": {"electrons_per_atom": 0.7, "centre_eV": -6.37, "lower_mark_eV": -10.1, "upper_mark_eV": -3.5}, "Cd 4d": {"electrons_per_atom": 10.0, "centre_eV": -6.65, "lower_mark_eV": -7.6, "upper_mark_eV": -4.8}, "C 2p": {"electrons_per_atom": 2.6, "centre_eV": -5.06, "lower_mark_eV": -9.8, "upper_mark_eV": -1.0}, "O 2p": {"electrons_per_atom": 4.8, "centre_eV": -3.37, "lower_mark_eV": -7.4, "upper_mark_eV": -0.9}}, "shares_within_0.3_eV_of_the_valence_band_top_percent": {"C 2p": 88, "N 2p": 9, "O 2p": 2, "the rest": 1}, "shares_within_0.3_eV_of_the_conduction_band_bottom_percent": {"C 2p": 73, "O 2p": 21, "the rest": 5}, "shares_of_the_highest_filled_state_percent": {"C 2p": 88, "N 2p": 10, "O 2p": 2, "the rest": 1}, "shares_of_the_lowest_empty_state_percent": {"C 2p": 73, "O 2p": 21, "the rest": 6}}, "ground_state": {"method": "r²SCAN+rVV10", "program": "our DFT code", "energy_above_hull_meV_per_atom": 205, "magnetic_order": "none"}, "notes_on_the_results": {"notes": ["What a shell has below the lowest energy that is counted, as in the 2s bands of N, O and F, is left out, so its count can be short. That limit may run through a band here, so the marks and centres of N 2p and H 1s may depend on it.", "The remaining notes are on the crystal's structure and ground state.", "The crystal's relaxation moved far from the starting structure.", "Its volume ends 9% smaller than in the measured structure from which it began."]}, "run_times": {"this_property": ["Our DFT code, r²SCAN+rVV10 single point with density of states (58 atoms, 36 k-points, 441-point k-mesh for the density of states): 3.2 min on 16 vCPUs (AMD EPYC)."]}}